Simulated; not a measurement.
{"formula": "C6H5N3O2", "space_group": "P2_12_12_1", "property": "relaxed structure and formation energy", "method": {"name": "r²SCAN+rVV10", "program": "dft", "known_error": "On molecular and organic crystals with hydrogen in our tests, none with a Hubbard U, it put 14 formation energies 0.1 eV per atom below their measured enthalpies, and made volumes 5% too small, on average. Its competing phases and elements may have used any of our builds. Put on one zero, their energies agreed within 0.13 meV per atom in nine of ten, but about one magnetic run in fifty ended in another state."}, "notes": ["The hull is built from a list of measured and predicted phases of these elements, in the same method. Most of those were relaxed by a learned potential and then loosely by DFT, which in a few left the potential's cell as it was.", "The formation energy leaves out zero-point energy, which matters with so much hydrogen.", "The cohesive energy is relative to free atoms, and not to free molecules.", "An organic compound can lie far above the hull and still keep, since its bonds change only over high barriers.", "The groups are judged by their atoms' distances, and leave out bonds to metals.", "A label such as C1 counts that element's sites, in the structure's order.", "The formation energy is relative to graphite, H₂ molecules, O₂ molecules and N₂ molecules.", "Our list of phases has no other structure of this formula, so none was compared.", "In a crystal of molecules, the gap in r²SCAN+rVV10 was typically 35 to 45% narrower than by G₀W₀ in our tests."], "values": {"formation_energy_eV_per_atom": 0.041, "energy_above_hull_meV_per_atom": 511, "cohesive_energy_eV_per_atom": 4.83, "band_gap_eV": 2.02, "gap_is_direct": false, "least_direct_gap_eV": 2.23, "density_g_per_cm3": 1.65, "volume_Å3_per_atom": 9.48, "magnetic_order": "none", "covalent_groups_of_non_metals_per_formula_unit": {"C6H5N3O2": 1}, "dimensions_of_bonding": 0, "is_polar": false, "nearest_neighbours_Å": {"C–H": 1.07, "O–N": 1.26, "C–N": 1.35}, "neighbours": {"C1, C2 and C6": "1 H at 1.07 to 1.08 Å, 1 C at 1.36 to 1.39 Å and 1 N at 1.36 to 1.39 Å (C–C–N 107 to 108°)", "C3": "2 N at 1.35 and 1.39 Å and 1 C at 1.41 Å", "C4 and C5": "1 H at 1.08 Å and 2 C at 1.36 to 1.41 Å (C–C–C 108°)", "H1, H2, H3, H4 and H5": "1 C at 1.07 to 1.08 Å", "O1 and O2": "1 N at 1.26 Å", "N1 and N2": "2 C at 1.36 to 1.39 Å and 1 N at 1.36 Å", "N3": "2 O at 1.26 Å and 1 C at 1.35 Å"}, "lowest_mixture_of_other_formulas": [{"formula": "NH4CH2O2N", "space_group": "Ibam", "share_of_atoms": 0.43, "formation_energy_eV_per_atom": -0.731, "structure_is_from": "the Materials Project"}, {"formula": "C", "share_of_atoms": 0.32}, {"formula": "NH4HCO3", "space_group": "Pccn", "share_of_atoms": 0.156, "formation_energy_eV_per_atom": -0.965, "structure_is_from": "the Materials Project"}, {"formula": "N2", "space_group": "P4_2/mnm", "share_of_atoms": 0.094, "formation_energy_eV_per_atom": -0.047, "structure_is_from": "the Materials Project"}], "energy_above_that_mixture_meV_per_atom": 511}, "measured": ["The calculation began from the structure of COD 2202570 (doi:10.1107/S160053680302004X).", "Measured: volume 10.03 Å³/atom (296 K, diffraction)."], "structure": {"cell": {"a": 3.898, "b": 6.847, "c": 22.744}, "sites": [["C", "4a", 0.0556, 0.1421, 0.1792], ["C", "4a", 0.1726, 0.3907, 0.4461], ["C", "4a", 0.176, 0.8368, 0.1502], ["C", "4a", 0.1614, 0.4368, 0.9616], ["C", "4a", 0.2253, 0.9763, 0.1952], ["C", "4a", 0.2089, 0.3025, 0.9165], ["H", "4a", 0.0338, 0.2835, 0.1995], ["H", "4a", 0.0225, 0.4118, 1.0018], ["H", "4a", 0.1501, 0.251, 0.4671], ["H", "4a", 0.1225, 0.0436, 0.7342], ["H", "4a", 0.1142, 0.156, 0.9099], ["O", "4a", -0.0065, 0.9187, 0.819], ["O", "4a", 0.2898, 0.4382, 0.5971], ["N", "4a", -0.0288, 0.9218, 0.1074], ["N", "4a", 0.0984, 0.608, 0.3749], ["N", "4a", 0.2027, 0.3468, 0.6429]], "relaxed_in": "r²SCAN+rVV10", "before_relaxation": {"source": "a measured one from the Crystallography Open Database", "space_group": "P2_12_12_1", "cell": {"a": 4.021, "b": 6.912, "c": 23.1}, "sites": [["C", "4a", 0.0782, 0.1336, 0.1813], ["C", "4a", 0.1278, 0.4014, 0.4444], ["C", "4a", 0.2039, 0.8363, 0.1503], ["C", "4a", 0.2096, 0.4305, 0.9584], ["C", "4a", 0.2424, 0.9705, 0.1961], ["C", "4a", 0.2488, 0.3035, 0.9137], ["H", "4a", 0.0638, 0.2451, 0.2038], ["H", "4a", 0.0929, 0.4071, 0.9924], ["H", "4a", 0.1143, 0.2907, 0.4672], ["H", "4a", 0.1402, 0.05, 0.7302], ["H", "4a", 0.1637, 0.1786, 0.9118], ["O", "4a", 0.0024, 0.9207, 0.8205], ["O", "4a", 0.2486, 0.4271, 0.5948], ["N", "4a", 0.0093, 0.9261, 0.1087], ["N", "4a", 0.0661, 0.6076, 0.3729], ["N", "4a", 0.1784, 0.3428, 0.6417]]}}, "notes_on_the_results": {"notes": ["DFT reaches this structure both by itself and after a learned potential has taken the relaxation's first steps. No distortion of lower symmetry was looked for, except any that an order of spins or orbitals brings, so the crystal may be unstable against one.", "Its volume ends 5% smaller than in the measured structure from which it began. The calculation leaves out thermal and zero-point expansion.", "The strongest bonds, judged by their lengths, form separate C₆H₅O₂N₃ groups, and the shortest contact between those is H–O at 2.17 Å. Between atoms other than H it is C–O at 3.11 Å.", "No moments survive from a start with parallel spins.", "The band gap is indirect, from the zone-boundary point k = (0.5, 0, 0) to Γ. The least direct gap lies at a point near k = (0.41, 0.2, 0). Here k is in the reciprocal axes of the conventional cell."]}, "run_times": {"relaxation_and_ground_state": ["The learned potential PET-MAD, first guess at the structure, which DFT may not use (64 atoms): 49 s on 4 vCPUs (AMD EPYC).", "r²SCAN+rVV10 single point, 2 runs (64 atoms, 18 k-points, spin-polarised): 16 to 19 s each on 16 vCPUs (AMD EPYC).", "r²SCAN+rVV10 relaxation, 4 runs (64 atoms): from 17 s (18 k-points, 2 steps) to 49 s (18 k-points, 17 steps) on 16 vCPUs (AMD EPYC), summing to 1.9 min.", "r²SCAN+rVV10 single point with band energies, 2 runs (64 atoms, 18 k-points): 19 s (bands at 34 k-points) and 27 s (bands at 60 k-points) on 16 vCPUs (AMD EPYC).", "Together these used 54 vCPU-minutes."]}}